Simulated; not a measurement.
{"formula": "Sr2ZnTe2F2", "space_group": "P-4m2", "property": "spin–orbit splittings at the band edges", "method": {"name": "r²SCAN with spin–orbit coupling", "program": "dft", "known_error": "In our tests on 11 semiconductors with no atom heavier than tellurium, r²SCAN's split-off energies were typically 5% under the measured ones (in Carrier and Wei, arXiv:cond-mat/0403409), while its gaps are usually too narrow, and its spin splittings have had only one test against measurement (Sakano et al., arXiv:1205.3005)."}, "notes": ["The bands, and so the gap, were made self-consistent with spin–orbit coupling, with no atom moved.", "The remaining notes are on the crystal's structure and ground state.", "The gap in r²SCAN is typically 20 to 30% too narrow, by our tests.", "With spin–orbit coupling a gap in r²SCAN is usually too narrow, so it needn't be nearer the real one than the gap without."], "values": {"r²SCAN_gap_without_the_coupling_eV": 2.28, "r²SCAN_gap_with_the_coupling_eV": 2.07, "valence_top_at": "Γ", "conduction_bottom_at": "Γ", "valence_spin_splitting_meV": 0, "valence_spin_splitting_coefficient_α_eV_Å": 0.1, "conduction_spin_splitting_meV": 0, "conduction_spin_splitting_coefficient_α_eV_Å": 0.22}, "structure": {"cell": {"a": 4.24, "c": 9.348}, "sites": [["Sr", "2g", 0, 0.5, 0.3569], ["Zn", "1a", 0, 0, 0], ["Te", "2g", 0, 0.5, 0.8273], ["F", "1c", 0.5, 0.5, 0.5], ["F", "1d", 0, 0, 0.5]], "relaxed_in": "r²SCAN", "starting_structure": "a calculated one from the Open Quantum Materials Database"}, "ground_state": {"method": "r²SCAN", "program": "dft", "energy_above_hull_meV_per_atom": 26, "magnetic_order": "none"}, "notes_on_the_results": {"notes": ["Without the coupling, neither edge is a threefold level that lies clear of the other bands, so no split-off energy is given.", "Spins at the valence edge: the band's two branches lie within 1 meV of each other. Near Γ they part by 2αk, with a linear coefficient α of 0.10 eV Å across [0 0 1] and next to nothing along it. The two branches carry next to no spin.", "Spins at the conduction edge: the band's two branches lie within 1 meV of each other. Near Γ they part by 2αk, with a linear coefficient α of 0.22 eV Å across [0 0 1] and next to nothing along it. The spins turn the opposite way to k as k goes round the point, in Dresselhaus's pattern. Their component along any one axis makes up at most 50% of their squared length, with each direction of k weighted by its splitting squared. Rashba's pattern makes up 0% of the spins' squared length, with the same weights."]}, "run_times": {"this_property": ["r²SCAN+SOC single point with band energies (7 atoms, 64 k-points, with a search for the band edges over many further k-points): 18 s on 16 vCPUs (AMD EPYC)."]}}